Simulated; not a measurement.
{"formula": "Na2TiSb2Se6", "space_group": "C2/m", "property": "refractive index and optical absorption", "method": {"name": "r²SCAN+rVV10 by independent particles, moved to HSE06's gap, without excitons, local fields, phonons or spin–orbit coupling", "program": "dft", "known_error": "In our tests on 54 crystals with direct gaps over 1.2 eV, it missed the refractive index measured below the gap by 3% on average, while Abbe numbers were about a quarter too high, and absorption near the edge was often only half the measured."}, "notes": ["If p, d or f levels of Sb form a band edge, spin–orbit coupling mixes them, which can shrink the spread between polarisations.", "Coordinates of k are in the reciprocal axes of the conventional cell."], "caution": "Some of these results are doubtful; see the notes after them.", "structure": {"cell": {"a": 6.937, "b": 11.819, "c": 7.257, "beta": 109.69}, "sites": [["Na", "4g", 0, 0.1758, 0], ["Ti", "2c", 0, 0, 0.5], ["Sb", "4h", 0, 0.3308, 0.5], ["Se", "4i", 0.2239, 0, 0.2801], ["Se", "8j", 0.2338, 0.1538, 0.7231]], "relaxed_in": "r²SCAN+rVV10", "starting_structure": "a calculated one from the Alexandria database"}, "values": {"refractive_index_at_long_wavelengths": 3.89, "electronic_permittivity": 15.7, "refractive_index_at_589_nm": 2.24, "refractive_index_at_589_nm_by_polarisation": {"along b": 1.73, "along a": 1.87, "perpendicular to the ab plane": 3.12}, "birefringence_at_long_wavelengths": 1.702, "birefringence_at_589_nm": 1.385, "abbe_number": null, "onset_of_direct_absorption_at_1_per_μm_eV": 0.93, "onset_above_band_gap_eV": 0.06, "onset_of_direct_absorption_at_10_per_μm_eV": 1.04, "direct_absorption_at_589_nm_per_μm": 17, "efficiency_of_an_ideal_solar_cell_0.5_μm_thick_by_direct_absorption_percent": 27.7}, "ground_state": {"method": "r²SCAN+rVV10", "program": "dft", "energy_above_hull_meV_per_atom": 25, "magnetic_order": "none"}, "notes_on_the_results": {"notes": ["Every transition is moved up by 0.40 eV, which makes the least direct gap 0.93 eV, as in HSE06. The band gap in HSE06 is 0.87 eV, and without phonons nothing is absorbed between the two.", "The transition across r²SCAN+rVV10's least direct gap, at the zone-boundary point k = (0.5, 0.5, 0), is allowed: its Kane energy 2|p|²/m is 1.86 eV, as a mean over polarisations.", "Some polarisation reaches 1 per μm at 0.93 eV, and at 1.90 eV all of them do, a spread of 0.97 eV. The first polarisation lies along b and the last perpendicular to the ab plane, 90° apart.", "Up to 8 eV, the mean ε₂, smoothed by 0.1 eV, has peaks of 22 at 1.4 eV, 8.0 at 3.1 eV and 16 at 4.1 eV.", "Light of 589 nm lies above the direct gap, so the index there is the real part of a complex one, which we haven't tested and which can change fast with the wavelength. The mean index rises by 0.8731 from 656 to 486 nm, for an Abbe number of 1.4, which doesn't count, since the crystal absorbs at or near those wavelengths.", "The mean indices, the absorption, its onsets and the efficiency are from n and k averaged over the three principal polarisations, whose permittivities are the eigenvalues of the complex tensor. The electronic permittivity is the mean of those eigenvalues in the static limit, and so needn't be the mean index squared. At 589 nm the three polarisations have indices of 1.73, 1.87 and 3.12, and coefficients 4πk/λ of 24, 26 and 0.89 per μm. The onsets that are given for single polarisations are for linear ones, which needn't be these. Where the polarisations differ much, a real film or powder can be far from their mean, depending on its grains' size and orientation.", "Sunlight (AM1.5G) offers 52.1 mA/cm² above the band gap of 0.87 eV, of which a film 500 nm thick on a mirror, with no reflection at its front, absorbs 51.6 by direct transitions. With only the radiative loss of a perfect absorber with that gap, a film's efficiency would be 27.7%.", "The onsets share the error of HSE06's gap. In our tests on 27 semiconductors to which it gave under 1 eV, HSE06 missed the measured gap by 0.2 eV on average.", "The remaining notes are on the crystal's structure and ground state.", "In r²SCAN+rVV10, a gap as narrow as this crystal's is often half the real one, or less."]}, "run_times": {"this_property": ["HSE06 single point with band energies (11 atoms, 63 k-points, bands at 8 k-points): 53 s on 16 vCPUs (Intel Xeon).", "HSE06 single point (11 atoms, 63 k-points): 23 s on 16 vCPUs (Intel Xeon).", "r²SCAN+rVV10 single point with independent-particle optics (11 atoms, 5×5×5 k-mesh, 135 bands, k·p interpolation between the k-points): 35 s on 16 vCPUs (Intel Xeon).", "r²SCAN+rVV10 single point with independent-particle optics (11 atoms, 5×5×5 k-mesh, 1 k-point for the optics, 22 empty bands): 9 s on 16 vCPUs (AMD EPYC).", "Together these used 32 vCPU-minutes."]}}